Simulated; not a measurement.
{"formula": "Li4ZnH6", "space_group": "Cc", "property": "orbital make-up of the electronic states", "method": {"name": "r²SCAN, with Löwdin's projections of the states", "program": "our DFT code", "known_error": "In our tests on 61 crystals, our DFT code and VASP agreed within 0.05 eV on a centre and 1 point on a share nine times in ten, but another choice of orbitals often changes a share by 10 to 60% of itself, and typically moves a centre by 0.1 eV, or by 0.3 for an early metal's d and 0.7 for a metal's p."}, "notes": ["Our DFT code projects the states on free atoms' orbitals, made orthogonal by Löwdin's method, and our own script averages over energy, so counts and shares are approximate.", "A shell's centre is the mean energy of the middle 80% of its filled states, over all its element's atoms, and its marks are the means around their 10% and 90% points. Its count includes its share of the bonds, so a formally empty shell has one too.", "In our tests against measurement (in arXiv:1505.05245 and arXiv:2007.11150), r²SCAN put the d states of Zn and Cd 1.6 to 3.2 eV too high.", "Energies are from the valence-band top, and states are counted down to −12 eV, or −17 for Zn 3d. A shell may have gaps between its marks, so its centre is a mean and needn't be a level. Weight in a distant band can pull a mark far out, and the centre too.", "The shares of the highest filled and the lowest empty state are means over any states that are degenerate with them. Those within 0.3 eV can differ, since a flatter band nearby can outweigh that state.", "The remaining notes are on the crystal's structure and ground state.", "The gap in r²SCAN is typically 20 to 30% too narrow, by our tests."], "caution": "Some of these results are doubtful; see the notes after them.", "structure": {"cell": {"a": 9.389, "b": 5.344, "c": 9.477, "beta": 111.46}, "sites": [["Li", "4a", 0, 0.0879, 0], ["Li", "4a", 0.1371, 0.296, 0.3488], ["Li", "4a", 0.318, 0.3775, 0.685], ["Li", "4a", 0.3512, 0.1041, 0.9899], ["Zn", "4a", 0.0719, 0.2234, 0.7508], ["H", "4a", 0.124, 0.4763, 0.6856], ["H", "4a", 0.1392, 0.2541, 0.9335], ["H", "4a", 0.1474, 0.0215, 0.2049], ["H", "4a", 0.3266, 0.2428, 0.5055], ["H", "4a", 0.3881, 0.29, 0.175], ["H", "4a", 0.4525, 0.288, 0.8812]], "relaxed_in": "r²SCAN", "starting_structure": "a calculated one from the Alexandria database"}, "values": {"filled_shells": {"Zn 3d": {"electrons_per_atom": 10.0, "centre_eV": -5.47, "lower_mark_eV": -5.8, "upper_mark_eV": -4.5}, "H 1s": {"electrons_per_atom": 1.6, "centre_eV": -1.71, "lower_mark_eV": -5.3, "upper_mark_eV": -0.3}}, "shares_within_0.3_eV_of_the_valence_band_top_percent": {"H 1s": 88, "Zn 3d": 6, "the rest": 6}, "shares_within_0.3_eV_of_the_conduction_band_bottom_percent": {"H 1s": 4, "the rest": 96}, "shares_of_the_highest_filled_state_percent": {"H 1s": 90, "Zn 3d": 6, "the rest": 5}, "shares_of_the_lowest_empty_state_percent": {"H 1s": 4, "the rest": 96}}, "ground_state": {"method": "r²SCAN", "program": "our DFT code", "energy_above_hull_meV_per_atom": 29, "magnetic_order": "none"}, "notes_on_the_results": {"notes": ["The rest of the states lies in shells that aren't named, such as most elements' outer s, or in no orbital, as between the atoms. At the conduction-band bottom it is so large that the named shells are a poor description. Most metals' empty p shells aren't projected on, so their neighbours' counts and shares take in part of that weight."]}, "run_times": {"this_property": ["Our DFT code, r²SCAN single point with density of states (22 atoms, 6×6×6 k-mesh, 13×13×13 k-mesh for the density of states): 2.0 min on 16 vCPUs (Intel Xeon)."]}}